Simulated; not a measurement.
{"formula": "YCu2ScO2Se2", "space_group": "P4mm", "property": "infrared spectrum", "method": {"name": "r²SCAN, from the harmonic vibrations at Γ and the Born charges", "program": "dft", "known_error": "In our tests of r²SCAN on 200 measured infrared and Raman lines of 41 crystals, half of the frequencies were within 1.6% and nine in ten within 7%, soft ones worst, but no intensity was compared with a measurement."}, "notes": ["By symmetry, the optical modes are 2B1, seen in Raman spectra alone; and 5A1 + 7E, seen in both Raman and infrared spectra.", "Only a few kinds of bond are examined in naming a mode's motion, so it may also stretch others.", "The lines are at their harmonic, transverse frequencies. Stability away from Γ wasn't calculated. Intensities are areas, averaged over directions and for a mole of the formula as it's written. A relative one has the largest as 100, and is null where symmetry forbids the line. Brackets give the direction of the field that is absorbed. Only the main shares of the kinetic energy are given.", "The remaining notes are on the crystal's structure and ground state.", "r²SCAN puts Cu's and Ag's filled d levels too high, so such a compound's gap is typically 0.6 to 1.1 eV too narrow, and can close."], "caution": "Some of these results are doubtful; see the notes after them.", "structure": {"cell": {"a": 3.777, "c": 8.738}, "sites": [["Y", "1a", 0, 0, 0], ["Cu", "2c", 0.5, 0, 0.3764], ["Sc", "1b", 0.5, 0.5, 0.7583], ["O", "2c", 0.5, 0, 0.8634], ["Se", "1a", 0, 0, 0.5595], ["Se", "1b", 0.5, 0.5, 0.1841]], "relaxed_in": "r²SCAN", "starting_structure": "a calculated one from the Open Quantum Materials Database"}, "values": {"infrared_active_lines": 12, "strongest_line_cm-1": 366, "its_intensity_km_per_mol": 3386, "total_intensity_km_per_mol": 6327, "highest_polar_longitudinal_frequency_cm-1": 594, "lines": [{"frequency_cm-1": 45, "symmetry": "E (⊥ c)", "relative_intensity": 3, "raman_active": true, "kinetic_energy": "Cu 35%, Y 24%, Sc 20%"}, {"frequency_cm-1": 85, "symmetry": "E (⊥ c)", "relative_intensity": 3, "raman_active": true, "kinetic_energy": "Cu 56%, Se 44%"}, {"frequency_cm-1": 95, "symmetry": "B1", "relative_intensity": null, "raman_active": true, "kinetic_energy": "Cu 100%"}, {"frequency_cm-1": 107, "symmetry": "E (⊥ c)", "relative_intensity": 14, "raman_active": true, "kinetic_energy": "Se 62%, Cu 25%"}, {"frequency_cm-1": 113, "symmetry": "A1 (∥ c)", "relative_intensity": 1, "raman_active": true, "kinetic_energy": "Cu 36%, Y 34%, Sc 17%"}, {"frequency_cm-1": 157, "symmetry": "E (⊥ c)", "relative_intensity": 0, "raman_active": true, "kinetic_energy": "Cu 55%, Se 45%"}, {"frequency_cm-1": 169, "symmetry": "A1 (∥ c)", "relative_intensity": 9, "raman_active": true, "kinetic_energy": "Se 61%, Cu 32%"}, {"frequency_cm-1": 179, "symmetry": "E (⊥ c)", "relative_intensity": 0, "raman_active": true, "kinetic_energy": "Sc 50%, Y 46%"}, {"frequency_cm-1": 188, "symmetry": "A1 (∥ c)", "relative_intensity": 0, "raman_active": true, "kinetic_energy": "Se 94%"}, {"frequency_cm-1": 286, "symmetry": "A1 (∥ c)", "relative_intensity": 0, "raman_active": true, "kinetic_energy": "Sc 59%, Y 38%"}, {"frequency_cm-1": 356, "symmetry": "B1", "relative_intensity": null, "raman_active": true, "kinetic_energy": "O 100%"}, {"frequency_cm-1": 366, "symmetry": "E (⊥ c)", "relative_intensity": 100, "raman_active": true, "kinetic_energy": "O 83%", "motion": "stretches Sc–O"}, {"frequency_cm-1": 490, "symmetry": "A1 (∥ c)", "relative_intensity": 55, "raman_active": true, "kinetic_energy": "O 83%", "motion": "stretches Y–O and Sc–O"}, {"frequency_cm-1": 543, "symmetry": "E (⊥ c)", "relative_intensity": 0, "raman_active": true, "kinetic_energy": "O 99%", "motion": "stretches Y–O and Sc–O"}]}, "ground_state": {"method": "r²SCAN", "program": "dft", "energy_above_hull_meV_per_atom": 52, "magnetic_order": "none"}, "notes_on_the_results": {"notes": ["The Born charges, as means over directions and each element's atoms, are 4.39 for Y, 0.86 for Cu, 4.76 for Sc, −3.19 for O and −2.24 for Se. A line's dipole needn't follow from the mean Born charges, since their principal values run from −2.50 to −1.63 for Se.", "In this method a strain lowers the structure's energy, so it is mechanically unstable, and these values are for it undistorted."]}, "run_times": {"this_property": ["r²SCAN DFPT Γ-point phonons, permittivity and Born charges with their ground state (8 atoms, 147 k-points, further k-points of its own for the field's response): 36 s on 16 vCPUs (AMD EPYC).", "r²SCAN DFPT Γ-point phonons with their ground state (8 atoms, 486 k-points): 30 s on 16 vCPUs (AMD EPYC).", "Together these used 18 vCPU-minutes."]}}